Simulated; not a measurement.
{"formula": "RhGe", "space_group": "Pnma", "property": "relaxed structure and ground state", "method": {"name": "BLYP", "program": "dft", "in_general": "The crystal is relaxed with density functional theory in a plane-wave PAW code, using BLYP, a GGA functional, with spin. DFT starts from a learned potential's guess (PET-MAD or PET-OMat) where that lies near the starting structure, and from the starting structure too where the guess goes far. A few collinear magnetic orders are tried wherever a moment survives, and the relaxation keeps the starting symmetry unless such an order lowers it. All this is at 0 K, for perfectly ordered crystals, without zero-point energy, spin–orbit coupling, a Hubbard U or long-range dispersion forces."}, "values": {"volume_Å3_per_atom": 16.74, "density_g_per_cm3": 8.7, "formation_energy_eV_per_atom": -0.427, "band_gap_eV": 0.0, "magnetic_order": "none"}, "structure": {"cell": {"a": 5.715, "b": 3.641, "c": 6.438}, "sites": [["Rh", "4c", 0.0004, 0.25, 0.2147], ["Ge", "4c", 0.2062, 0.25, 0.5797]], "relaxed_in": "BLYP", "starting_structure": "a measured one from the Crystallography Open Database", "before_relaxation": {"space_group": "Pnma", "cell": {"a": 5.7, "b": 3.25, "c": 6.48}, "sites": [["Rh", "4c", 0.007, 0.25, 0.202], ["Ge", "4c", 0.191, 0.25, 0.564]]}}, "measured": ["Measured at an unlisted temperature: a = 5.700 Å, b = 3.250 Å and c = 6.480 Å (Wyckoff, Crystal Structures, volume 1, 1963; COD 9008941). The relaxed volume is 11.6% larger. In the measured cell, the relaxed fractional coordinates put every atom within 0.14 Å of its measured place. One Ge atom's 2 nearest Ge in the measured crystal lie at a mean of 2.84 Å, and in the relaxed one the same atoms lie at a mean of 3.15 Å. Either the calculation or the measurement may be at fault, since published coordinates are often much less sure than the cell."], "notes_on_the_results": {"notes": ["Relaxed RhGe: space group Pnma, 8 atoms in the primitive cell, 16.74 Å³ per atom, 8.70 g/cm³", "Neighbours: Rh has 6 Ge at 2.53 to 2.63 Å and 2 Rh at 2.89 Å. Ge has 6 Rh at 2.53 to 2.63 Å [distorted trigonal prism]. The shortest Ge–Ge distance is 3.15 Å.", "Formation energy: −0.427 eV per atom, from fcc Rh (space group Fm-3m) and Ge (space group Fd-3m).", "Magnetism: no moments. No lower state came from starting with parallel spins.", "Band gap (BLYP): none, so it is a metal. The density of states at the Fermi level, averaged over about 0.1 eV, is 0.47 per eV per atom."]}, "run_times": {"this_calculation": ["BLYP single point, 5 runs (8 atoms): from 4 s (224 k-points, light settings) to 18 s (660 k-points) on 4 vCPUs, summing to 62 s.", "BLYP relaxation (8 atoms, 320 k-points, 8 steps): 42 s on 4 vCPUs (Intel Xeon).", "BLYP single point with band energies (8 atoms, 320 k-points, bands at 282 k-points): 31 s on 4 vCPUs (Intel Xeon).", "Together these used 9.0 vCPU-minutes."]}}